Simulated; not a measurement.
{"formula": "Sr2VN3", "space_group": "C2/c", "property": "Seebeck coefficient against doping and temperature", "of": {"carriers": "holes"}, "method": {"name": "Boltzmann equation at a constant relaxation time, on HSE06's bands with spin–orbit coupling, as our own script fitted them to its levels and r²SCAN's", "program": "The DFT code and BoltzTraP2 26.3.1", "known_error": "In our only tests with gaps over 1 eV in r²SCAN, on three oxides and TiCoSb, whose gaps reach 2.2 eV, it fell short of all 14 measured coefficients, typically by a third. Our checks add no k-points between the lines that a note describes, so a value can occasionally be off by several times what they show, above all where many bands cross near an edge, as in a supercell."}, "notes": ["Each mass is that of one parabolic band with as many holes and the same conductivity or Seebeck coefficient.", "The values without an axis are for grains of all orientations side by side. In so low a symmetry the axes are the conductivity's principal ones, which are found anew at each doping and temperature.", "While one sign of carrier conducts, the coefficient depends on how the relaxation time changes with energy, and not on its length. The second set of values has scattering in proportion to the density of states, which in doped crystals missed measurements by more, nearly always falling short, and sometimes had the wrong sign.", "The highest power factor is sought among the dopings of 10¹⁷ to 10²¹ per cm³ that give the coefficient the carriers' own sign, and leave the Fermi level within 0.5 eV of the gap.", "Doping only moves the Fermi level in the static crystal's bands, which is crude at 10²¹ per cm³. Phonon drag and polarons are left out, and whether the crystal can be so doped or so heated isn't calculated.", "The remaining notes are on the crystal's structure and ground state.", "The gap in r²SCAN is typically 20 to 30% too narrow, by our tests."], "structure": {"cell": {"a": 5.703, "b": 10.987, "c": 12.296, "beta": 90.75}, "sites": [["Sr", "8f", 0.2456, 0.1109, 0.4228], ["Sr", "8f", 0.2464, 0.1973, 0.8539], ["V", "8f", 0.2449, 0.4978, 0.3359], ["N", "4e", 0, 0.0237, 0.25], ["N", "4e", 0, 0.5516, 0.25], ["N", "8f", 0.2239, 0.3399, 0.3666], ["N", "8f", 0.2394, 0.0894, 0.0467]], "relaxed_in": "r²SCAN", "starting_structure": "a calculated one from the Materials Project"}, "values": {"net_doping_per_cm3": [1e+18, 1e+19, 1e+20, 1e+21], "seebeck_coefficient_microvolt_per_K": {"300 K": [615, 417, 224, 59], "600 K": [692, 493, 296, 114], "900 K": [739, 540, 343, 155]}, "seebeck_coefficient_with_scattering_by_density_of_states_microvolt_per_K": {"300 K": [564, 367, 179, 21], "600 K": [642, 443, 247, 62], "900 K": [687, 489, 291, 101]}, "seebeck_coefficient_by_axis_microvolt_per_K": {"best conducting": {"300 K": [621, 423, 228, 63], "600 K": [695, 497, 300, 117], "900 K": [741, 543, 345, 156]}, "second": {"300 K": [608, 410, 216, 44], "600 K": [678, 479, 282, 93], "900 K": [723, 524, 327, 137]}, "third": {"300 K": [603, 406, 219, 81], "600 K": [711, 513, 318, 146], "900 K": [765, 567, 370, 182]}}, "conductivity_over_relaxation_time_1e18_per_ohm_m_s": {"300 K": [0.023, 0.23, 2.3, 19], "600 K": [0.019, 0.19, 1.9, 15], "900 K": [0.015, 0.15, 1.5, 13]}, "conductivity_over_relaxation_time_by_axis_1e18_per_ohm_m_s": {"best conducting": {"300 K": [0.039, 0.39, 4.0, 34], "600 K": [0.034, 0.34, 3.4, 28], "900 K": [0.028, 0.28, 2.7, 23]}, "second": {"300 K": [0.022, 0.22, 2.2, 16], "600 K": [0.017, 0.17, 1.7, 12], "900 K": [0.013, 0.13, 1.2, 9.6]}, "third": {"300 K": [0.0069, 0.068, 0.66, 5.8], "600 K": [0.006, 0.06, 0.59, 5.4], "900 K": [0.0053, 0.053, 0.52, 4.9]}}, "fermi_level_below_the_valence_band_top_eV": {"300 K": [-0.12, -0.06, 0.01, 0.13], "600 K": [-0.3, -0.18, -0.05, 0.11], "900 K": [-0.5, -0.32, -0.14, 0.07]}, "conductivity_mass_in_electron_masses": {"300 K": [1.2, 1.2, 1.2, 1.5], "600 K": [1.5, 1.5, 1.5, 1.8], "900 K": [1.9, 1.9, 1.9, 2.2]}, "seebeck_mass_in_electron_masses": {"300 K": [2.6, 2.6, 2.5, 2.0], "600 K": [2.3, 2.3, 2.3, 2.1], "900 K": [2.2, 2.2, 2.2, 2.1]}, "highest_power_factor_over_relaxation_time_1e10_W_per_m_K2_s": {"300 K": 13, "600 K": 24, "900 K": 31}, "doping_at_that_power_factor_per_cm3": {"300 K": 2e+20, "600 K": 4e+20, "900 K": 7e+20}, "seebeck_coefficient_at_that_power_factor_microvolt_per_K": {"300 K": 157, "600 K": 174, "900 K": 181}, "gap_of_these_bands_eV": 2.54}, "ground_state": {"method": "r²SCAN", "program": "dft", "energy_above_hull_meV_per_atom": 0, "magnetic_order": "none"}, "notes_on_the_results": {"notes": ["The bands are r²SCAN's, corrected by a fit to HSE06's own levels at 36 k-points. Near the edges the fit misses a point that is left out of it by about 7 meV, on average.", "The bands have a gap of 2.54 eV, against a gap of 1.87 eV in r²SCAN with spin–orbit coupling.", "The sums count the calculated bands' states within 1.2 eV of the band edges, with BoltzTraP2's limit on the Fermi function's argument (fd._FD_XMAX) set to 60. For the second set, our script finds the mean squared velocity at each energy in bins of 0.005 meV, on up to eight randomly shifted k-meshes.", "BoltzTraP2 interpolated the bands from 486 k-points that symmetry leaves distinct, and misses further points near the edges by about 3 meV. The crystal's lattice planes lie up to 12.3 Å apart, so each k-point near a band edge was put on a line of 12 across the zone, at right angles to those planes. As a check, the sums were repeated with lines of half as many, and with a Fourier series that is smoother from one line to the next, each time with other random shifts. That changes the given tables of Seebeck coefficients and conductivities by 3% or less, with a coefficient's size taken as at least 86 μV/K and at most 500."]}, "run_times": {"this_property": ["r²SCAN+SOC single point with band energies, 11 runs (24 atoms, 30 k-points): from 22 s (bands at 6 k-points) to 2.1 min (bands at 66 k-points) on 16 vCPUs, summing to 11 min.", "Gaussian-process model of a hybrid's correction to the bands, 3 runs: 2 s each on 4 vCPUs (AMD EPYC), summing to 6 s.", "HSE06+SOC single point with band energies, 4 runs (24 atoms, 12 k-points, light settings): from 96 s (bands at 6 k-points) to 2.4 min (bands at 9 k-points) on 32 vCPUs (AMD EPYC), summing to 8.3 min.", "BoltzTraP2, band interpolation and Boltzmann transport, 3 runs (24 atoms, 15 bands): from 11 s to 14 s (both of those: 486 irreducible k-points) on 4 vCPUs (AMD EPYC), summing to 37 s.", "Together these used 7.5 vCPU-hours."]}}